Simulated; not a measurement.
{"formula": "UV2Al20", "space_group": "Fd-3m", "property": "electric field gradients and quadrupole couplings", "method": {"name": "r²SCAN", "program": "dft", "known_error": "In our tests on 74 crystals, none a known magnet or with a U, 83 quadrupole couplings lay typically 10% from the measured ones, but small ones can be far off, and in four salts with nearly degenerate d orbitals Fe's Mössbauer splittings were mostly 1.6 to 3 times too large."}, "notes": ["The gradients are for atoms at rest. Vzz is the tensor's principal value of largest size. A coupling is the size of eQVzz/h, for the isotope's tabulated quadrupole moment Q (Stone, IAEA, INDC(NDS)-0833, 2021). A site's number counts its element's sites in the structure's order.", "Spin–orbit coupling is left out, which can move the gradients at and beside U. In our tests it moved some heavy elements' by next to nothing, and Bi's in Bi₂Se₃ by over half.", "The gradients are those of the magnetic state, whose order, uneven filling of the orbitals or slight distortion can give a site a gradient or an asymmetry that the structure's symmetry forbids. Where it makes a site's atoms differ, the largest is given. An NQR line leaves out the hyperfine field of that order, which would split it.", "The remaining notes are on the crystal's structure and ground state.", "A partly filled 5f shell has several states in r²SCAN, and a calculation can end in one that is up to 0.1 eV per atom above the lowest, with another gap and another ranking of the magnetic orders. In our tests, r²SCAN's volumes for metals with moments on uranium ran from 4% too small to 7% too large.", "DFT can miss strong correlation in the 5f bands of uranium, so the real states at the Fermi level may be quite different.", "r²SCAN can give a metal moments that are too large, or that the real one lacks, and can choose the wrong order."], "caution": "Some of these results are doubtful; see the notes after them.", "structure": {"origin_choice": 2, "cell": {"a": 14.365}, "sites": [["U", "8a", 0.125, 0.125, 0.125], ["V", "16d", 0.5, 0.5, 0.5], ["Al", "16c", 0, 0, 0], ["Al", "48f", 0.4877, 0.125, 0.125], ["Al", "96g", 0.0593, 0.0593, 0.3249]], "relaxed_in": "r²SCAN", "starting_structure": "a calculated one from the Materials Project"}, "values": {"sites": {"U": {"Vzz_1e21_V_per_m2": 0.0}, "V": {"Vzz_1e21_V_per_m2": -2.88, "asymmetry": 0.0, "isotope": "51V", "quadrupole_coupling_size_MHz": 3.62, "highest_NQR_line_MHz": 0.775}, "Al1": {"Vzz_1e21_V_per_m2": -2.21, "asymmetry": 0.0, "Vzz_axis": "along ⟨111⟩ (towards a neighbouring U)", "isotope": "27Al", "quadrupole_coupling_size_MHz": 7.84, "highest_NQR_line_MHz": 2.35}, "Al2": {"Vzz_1e21_V_per_m2": -3.45, "asymmetry": 0.21, "Vzz_axis": "along ⟨110⟩ (towards a neighbouring V)", "isotope": "27Al", "quadrupole_coupling_size_MHz": 12.2, "highest_NQR_line_MHz": 3.64}, "Al3": {"Vzz_1e21_V_per_m2": 1.69, "asymmetry": 0.63, "Vzz_axis": "along ⟨110⟩", "isotope": "27Al", "quadrupole_coupling_size_MHz": 6.0, "highest_NQR_line_MHz": 1.69}}}, "ground_state": {"method": "r²SCAN", "program": "dft", "energy_above_hull_meV_per_atom": 0, "magnetic_order": "antiferromagnetic"}, "notes_on_the_results": {"notes": ["By Löwdin's projections, Al1's p orbital along the axis of Vzz holds 0.68 electrons, and the two across it 0.59 each on average; Al2's p orbital along the axis of Vzz holds 0.83 electrons, and the two across it 0.68 each on average; Al3's p orbital along the axis of Vzz holds 0.67 electrons, and the two across it 0.73 each on average. These counts move charge from anions to cations, so they compare only between sites with like neighbours, and to about 0.03 electron. In our tests an imbalance of under 0.2 electron followed the gradient poorly.", "At V, a coarser mesh of k-points may change the gradient by up to a quarter, or by 0.04 × 10²¹ V/m² where it is small.", "The remaining notes are on the crystal's structure and ground state.", "The ground state's moments on uranium are the spins alone, without the orbital moments that spin–orbit coupling brings. The real moments on uranium, and their order, may be quite different, and in many such metals they vanish."]}, "run_times": {"this_property": ["r²SCAN single point with electric field gradients, 2 runs (46 atoms, spin-polarised): 45 s (4×4×4 k-mesh) and 50 s (5×5×5 k-mesh) on 16 vCPUs (AMD EPYC).", "r²SCAN single point (46 atoms, 5×5×5 k-mesh, spin-polarised): 52 s on 16 vCPUs (AMD EPYC).", "Together these used 39 vCPU-minutes."]}}